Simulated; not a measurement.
{"formula": "Mg4Zn5", "space_group": "I4/mmm", "property": "electric field gradients and quadrupole couplings", "method": {"name": "r²SCAN", "program": "dft", "known_error": "In our tests on 74 crystals, 83 quadrupole couplings of various elements lay typically 10% from the measured ones, and within 25% four times in five, though small ones can be far off."}, "caution": "Some of these results are doubtful; see the notes after them.", "structure": {"cell": {"a": 8.658, "c": 4.144}, "sites": [["Mg", "8i", 0.3148, 0, 0], ["Zn", "2a", 0, 0, 0], ["Zn", "8h", 0.3432, 0.3432, 0]], "relaxed_in": "r²SCAN", "starting_structure": "a calculated one from the Alexandria database"}, "values": {"sites": null}, "ground_state": {"method": "r²SCAN", "program": "dft", "energy_above_hull_meV_per_atom": 112, "magnetic_order": "none"}, "notes_on_the_results": {"notes": ["The gradients are for atoms at rest. Vzz is the tensor's principal value of largest size, in 10²¹ V/m², and η its asymmetry. C_Q is the size of eQVzz/h, for ⁶⁷Zn, which has spin 5/2 and Q = +122 mb (Stone, IAEA, INDC(NDS)-0833, 2021). A site's number counts its element's sites in the structure's order. None is given as a value, since a gradient at Zn didn't settle.", "The gradient at Zn1 didn't settle, since its Vzz of about −0.19 changes by 0.05 on a coarser mesh of k-points.", "The gradient at Zn2 didn't settle, since its Vzz of about +0.25 changes by 0.09 on a coarser mesh of k-points.", "Vzz at other sites: Mg +0.43 (with η = 0.83, so of unsure sign).", "At another element's site that isn't called unsure, a coarser mesh of k-points may change the gradient by up to a quarter, or by 0.04 × 10²¹ V/m² where it is small."]}, "run_times": {"this_property": ["r²SCAN single point with electric field gradients (9 atoms, 2,560 k-points): 14 s on 16 vCPUs (AMD EPYC).", "r²SCAN single point with electric field gradients (9 atoms, 1,215 k-points): 23 s on 4 vCPUs (Intel Xeon).", "Together these used 5.3 vCPU-minutes."]}}